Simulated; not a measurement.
{"step": "AlH(CH3)2* → AlH(CH3)* + CH3*", "covered_by": "CH3*, 8 in the cell, or 7.8 a nm²", "face": "IrAl(110)", "about": "Part of a network of reactions for the thermal atomic layer deposition of IrAl on itself. The slab was cut from the crystal at rev-vdW-DF2's lattice (a = 3.006 Å), and is 6.5 Å thick, with its lowest 50% of atoms held and Al and Ir outermost. In rev-vdW-DF2 it had the lowest surface energy, by only 1 to 3%, of 8 endings of 5 low-index faces that aren't polar, each in its smallest cell, at chemical potentials midway between those of the film's equilibria with its two neighbouring solids. In rev-vdW-DF2's tests of this slab with Cl, CO and an adatom, a finer k-mesh than the energies' moved an energy of adsorption by up to 0.04 eV (2.2%), a wider cell (where the site was the same) by 0.02 eV (1.0%), and more held layers by 0.08 eV (4.1%), where the percentages are of those energies' mean size.", "method": "Plane-wave PAW DFT in our DFT code. rev-vdW-DF2 made the structures and vibrations, from starts that learned potentials proposed, and r²SCAN+rVV10, optB88-vdW and RPBE are single points on those structures. optB88-vdW is close kin to rev-vdW-DF2, so their agreement shows little. RPBE has no dispersion, so it binds large fragments too weakly, to the slab and to each other. A star marks what is adsorbed. Energies are electronic, with no zero-point energy unless they say so. PET-MAD ran with D3 dispersion. The slab is Al32Ir32, with its lowest 32 atoms held, in a cell of 1.02 nm² by 25 Å, with a dipole correction. Its k-mesh is 2×2 shifted for structures and 3×3 for energies, which are extrapolated from a Gaussian smearing of 0.2 eV. Each energy had a search for lower electronic states. rev-vdW-DF2's also tested for a magnet, and the other methods have spin only where it found one. In a bond or a structure the slab's atoms are marked (s) and the layer's (l), and z is from the slab's highest atom under the layer alone. Atoms count as bonded within 1.22 times the sum of their covalent radii plus 0.1 Å, and hollows of different stacking aren't told apart. Wavenumbers are with the slab held still, so by the reduced mass the stretch of a bond to one of its atoms is too low, by up to about half where that atom is much the lighter. The layer is held still too, so the stretch of a heavy atom's bond to one of its light atoms can be several times too low. The layer's copies are spectators, and whatever the equation names is added to them. Every structure has that same count, which stay whole on the slab but are arranged anew, and its energy is taken against the layer alone, as its own search arranged it, which needn't be the lowest way. What is added can squeeze the spectators into the rest of a small cell, which can cost more than on a wide face at this coverage. Only a metal atom that is added, bare or in a complex, may bond to spectators, and not if one of its ligands is their like. Any other bond to one counts as another species, and so as another step. Whether such a layer would form, or last at a process's temperature, isn't tested here. Each reactant and product is at its lowest found, in a cell of its own with the whole layer. But AlH(CH3)2* was sought by landing the free molecule, so a lower form may lie behind a barrier. A path may pass through such a form, and the values still count from the given one.", "the_layer_alone_in_rev-vdW-DF2": {"copies_by_their_bonds": {"C to 1 Ir": 8}}, "search": "The learned potential PET-MAD began 18 scans and 40 guesses with the bonds half made, tried tops in 96 further arrangements of the spectators, and refined the lowest. A further search put DFT's top on the clean face among the spectators. DFT tried only the lowest few paths, and a lower one may exist. Moves between sites, of the spectators too, are taken to be faster than the step.", "known_errors": ["Against 15 barriers of small molecules on Ru, Rh, Ir and NiAl, derived from measurements (three are those of functionals that match molecular beams, one of them RPBE), the mean absolute error was 0.41 eV (46% of the mean size) in rev-vdW-DF2, 0.50 (55%) in r²SCAN+rVV10, 0.35 (39%) in optB88-vdW and 0.16 (18%) in RPBE. On average rev-vdW-DF2 put the 7 from the gas 0.56 eV (77%) too low, the 5 splittings on the surface 0.29 eV (31%) too low and the 3 recombinations 0.28 eV (22%) too high. In rev-vdW-DF2, 29 differences between them of over 0.2 eV (0.87 on average) were 58% off, and 86% had the right sign. So rev-vdW-DF2 missed our pass mark (0.2 eV and 25%, with differences under 50% off and 85% right in sign). RPBE met it. Trends between faces are barely tested. No measured case had a halogen, a precursor or a large ligand, or was on Mo or a silicide.", "In all 26 whole reactions that were checked against tabulated enthalpies (of metal halides, carbonyls and RuO₄), all four methods put the way from the gaseous precursor to the film too far uphill, by a mean 1.6 to 1.9 eV a molecule (47% to 57% of the mean size). Their spread doesn't show this error, and how it's shared among the steps is unknown.", "That check is of clean faces. Among spectators only two values were checked, water's binding among O on Ru and CO's barrier to burning among O on Rh (with 0.44 of a layer, against the measured 0.5), and the mean absolute error was 0.18 eV (20% of the mean size) in rev-vdW-DF2, 0.33 (37%) in r²SCAN+rVV10, 0.18 (21%) in optB88-vdW and 0.27 (30%) in RPBE. These are too few for a pass.", "A lower arrangement may exist. A fragment that is no step's reactant has seldom had such a start.", "Of 161 random states and tops on covered faces, a search twice as long from another seed found one lower by over 0.1 eV for 29 (18%), by 1.12 eV at most, and only a higher one for 25. It found one for 1 of the 2 that had none.", "In 14 random cases with no spin in the narrower cells, VASP's r²SCAN+rVV10 gave the saddles' heights over their two ends within 0.008 eV of this program's on average (1.0% of their mean size), and 0.04 eV at worst."], "outcome": "The top is a saddle that was converged on DFT's forces, with a negative curvature along its mode. DFT relaxations from its two sides gave the structures before and after it. Those could stop at 0.05 eV/Å, so either may be a shelf and no true minimum.", "top_above_the_reactants_eV": {"covered": {"rev-vdW-DF2": 1.68, "r²SCAN+rVV10": 1.73, "optB88-vdW": 1.66, "RPBE": 2.6, "range": "0.94 eV, 49% of their mean size (0.07 eV without RPBE)"}, "clean": {"rev-vdW-DF2": 0.36, "r²SCAN+rVV10": 0.28, "optB88-vdW": 0.42, "RPBE": 0.5}}, "top_above_the_free_molecule_eV": {"covered": {"rev-vdW-DF2": 1.16, "r²SCAN+rVV10": 1.05, "optB88-vdW": 1.06, "RPBE": 2.78, "range": "1.73 eV, 114% of their mean size (0.11 eV without RPBE)", "signs": "agree"}, "clean": {"rev-vdW-DF2": -2.49, "r²SCAN+rVV10": -2.95, "optB88-vdW": -2.36, "RPBE": -1.63}}, "top_above_the_products_eV": {"covered": {"rev-vdW-DF2": 1.34, "r²SCAN+rVV10": 1.83, "optB88-vdW": 1.06, "RPBE": 1.3, "range": "0.77 eV, 56% of their mean size (0.77 eV without RPBE)"}, "clean": {"rev-vdW-DF2": 0.71, "r²SCAN+rVV10": 0.71, "optB88-vdW": 0.68, "RPBE": 0.83}}, "reaction_energy_eV": {"covered": {"rev-vdW-DF2": 0.34, "r²SCAN+rVV10": -0.1, "optB88-vdW": 0.6, "RPBE": 1.31, "range": "1.41 eV, 240% of their mean size (0.70 eV without RPBE)", "signs": "differ"}, "clean": {"rev-vdW-DF2": -0.35, "r²SCAN+rVV10": -0.43, "optB88-vdW": -0.26, "RPBE": -0.32}}, "rise_of_the_top_from_the_clean_face_eV": {"rev-vdW-DF2": 3.65, "r²SCAN+rVV10": 3.99, "optB88-vdW": 3.42, "RPBE": 4.41, "range": "0.99 eV, 26% of their mean size (0.57 eV without RPBE)", "signs": "agree"}, "rates": {"about": "By transition-state theory, at kT/h over the highest in free energy of the top and the two sides, with no tunnelling, diffusion or count of equivalent paths. Where two fragments meet, a constant is per site, and is to be multiplied by both coverages. The adsorbate's atoms vibrate harmonically on a rigid slab, with imaginary modes and those under 50 cm⁻¹ raised to that, which understates the entropy of what is loosely bound. They leave out the layer's own vibrations and the entropy of its arrangements.", "°C": [200, 300, 400], "forward": {"rev-vdW-DF2_zero_point_change_to_the_top_eV": 0.05, "rev-vdW-DF2_prefactor_over_the_top_at_300_°C_per_s": "2.9e+10", "log10_rate_constant_per_s": {"rev-vdW-DF2": [-7.9, -4.7, -2.5], "r²SCAN+rVV10": [-8.4, -5.2, -2.9], "optB88-vdW": [-7.6, -4.5, -2.3], "RPBE": [-17.7, -12.8, -9.4], "range": [10.1, 8.3, 7.1], "range_without_RPBE": [0.8, 0.7, 0.6]}}, "backward": {"rev-vdW-DF2_zero_point_change_to_the_top_eV": -0.05, "rev-vdW-DF2_prefactor_over_the_top_at_300_°C_per_s": "2.7e+12", "log10_rate_constant_per_s": {"rev-vdW-DF2": [-1.3, 1.1, 2.8], "r²SCAN+rVV10": [-6.6, -3.2, -0.9], "optB88-vdW": [1.7, 3.6, 4.9], "RPBE": [-0.9, 1.5, 3.1], "range": [8.3, 6.8, 5.8], "range_without_RPBE": [8.3, 6.8, 5.8]}}, "from_the_gas": {"about": "Of an ideal gas that is trapped at every collision, and then either leaves or takes this step, on 15 sites a nm². It assumes a free way to where the path begins, which may be a ready hole in the layer, so the real chance may be orders of magnitude lower.", "collisions_per_site_and_s_at_10_Pa": [11000.0, 9600.0, 8900.0], "log10_chance_per_collision_if_the_way_in_is_free": {"rev-vdW-DF2": [-19.8, -17.4, -15.7], "r²SCAN+rVV10": [-18.6, -16.4, -14.9], "optB88-vdW": [-18.7, -16.5, -15.0], "RPBE": [-37.1, -31.7, -27.8], "range": [18.5, 15.3, 12.9], "range_without_RPBE": [1.2, 1.0, 0.8]}}}, "in_rev-vdW-DF2": {"apart": {"AlH(CH3)2*": "it lies clear of the slab", "AlH(CH3)*": "Al to 2 Al and 2 Ir; H to 1 Ir", "CH3*": "C to 1 Ir"}, "along_the_path": {"before": {"eV_against_the_top_on_the_structures_mesh": -0.99, "parting_Al1–C2_Å": 2.16, "bonded": "Al to 2 Al and 2 Ir; C to 1 Ir; H to 1 Ir"}, "top": {"eV_against_the_top_on_the_structures_mesh": 0.0, "parting_Al1–C2_Å": 2.81, "bonded": "Al to 2 Al and 2 Ir; C to 1 Al; H to 1 Ir"}, "after": {"eV_against_the_top_on_the_structures_mesh": -0.16, "parting_Al1–C2_Å": 3.13, "bonded": "Al to 2 Al and 2 Ir; C to 1 Al; H to 1 Ir"}}, "at_the_top": {"bonds_to_the_slab_Å": {"Al1–Ir(s)": [2.45, 2.48], "Al1–Al(s)": [2.92, 3.03], "C2–Al(s)": [2.12], "H10–Ir(s)": [1.63]}, "own_bonds_Å": {"Al1–C6": 1.96, "Al1–H10": 1.96}, "bader_charge_e": 0.48, "bader_charges_e": {"Al1": 2.04, "C2": -0.59, "C6": -0.72}, "work_function_eV": {"the_layer_alone": 4.68, "with_it": 4.7}, "wavenumbers_cm-1": "64 112 124 151 156 214 256 291 339 400 428 465 642 653 657 664 846 1093 1182 1382 1393 1395 1427 2012 2877 2934 2972 3010 3020 3052", "to_the_nearest_spectators_Å": ["H3–H(l) 1.92", "H10–H(l) 1.95", "H5–H(l) 2.31"], "structure_Å": "Al1 0.00 0.00 1.89; C2 2.70 0.68 2.29; H3 2.51 -0.39 2.48; H4 1.88 1.28 2.70; H5 3.58 0.95 2.90; C6 -0.30 0.19 3.81; H7 0.48 -0.33 4.38; H8 -0.30 1.24 4.12; H9 -1.27 -0.25 4.10; H10 -1.40 -1.29 1.45; Al(s) -1.75 1.26 -0.09; Al(s) 1.86 -1.38 -0.08; Ir(s) 0.83 1.14 -0.12; Ir(s) -0.75 -1.36 -0.05; Al(s) 3.50 1.10 0.37; H(l) 3.81 -1.80 2.52; H(l) -2.66 -2.41 2.43; H(l) 5.33 2.43 3.24"}}, "notes": ["AlH(CH3)2* is bound differently on the clean face (Al to 2 Al and 2 Ir; H to 1 Ir), so the two faces' values are of unlike states.", "In RPBE the reactant lies above the free molecule at this structure, so barriers and rates from that state mean little there."], "doubts": ["The barrier to getting through the layer from the gas has no estimate here, and may be what limits this step.", "Some of these results are doubtful; see the notes after them."], "notes_on_the_results": {"doubts": ["In rev-vdW-DF2 1 of 6 starts of AlH(CH3)2* didn't stay as they were. The lowest of those became Al(CH3)2* + H*, 0.19 eV above the given state, which may be short-lived.", "AlH(CH3)2* on the clean face is 0.72 eV higher in rev-vdW-DF2 in the lowest pose found with no bond past the usual limit.", "On PET-MAD 61 of 112 starts of AlH(CH3)2* on the clean face broke up, so it may split as it lands. Its state is only the lowest that stayed whole.", "AlH(CH3)*, with the layer, moves an atom of the slab by about 0.91 Å, so it doesn't simply lie on the face as that was cut.", "AlH(CH3)* on the clean face is 0.80 eV higher in rev-vdW-DF2 in the lowest pose found with no bond past the usual limit.", "On a rigid slab the saddle has no imaginary mode, so its lowest one is left out of the rates.", "The top, with the layer, moves an atom of the slab by about 0.86 Å, so it doesn't simply lie on the face as that was cut."]}, "run_times": ["a search for a fragment's layers with the learned potential PET-MAD (120 atoms): 3,620 s on 16 vCPUs (AMD EPYC).", "anneals by molecular dynamics, and relaxations with a learned potential, and not DFT (96 atoms): 105 s on one shared H100.", "relaxations with a learned potential, and not DFT (96 atoms): 1 s on one shared H100.", "rev-vdW-DF2 relaxation of a slab in our DFT code, 5 runs (96 atoms): 58 to 136 s each on 16 vCPUs (AMD EPYC).", "rev-vdW-DF2 single point on a slab in our DFT code, with a search for lower electronic states, 4 runs (96 to 106 atoms): 22 to 491 s each on 16 vCPUs (AMD EPYC, Intel Xeon).", "a search for a fragment's poses with the learned potential PET-MAD (74 atoms): 542 s on 16 vCPUs (AMD EPYC).", "a search for a step's saddles with the learned potential PET-MAD, 3 runs (74 to 106 atoms): 915 to 2,494 s each on 16 vCPUs (AMD EPYC, Intel Xeon).", "a search for a fragment's poses among spectators with the learned potential PET-MAD (106 atoms): 682 s on 16 vCPUs (Intel Xeon).", "rev-vdW-DF2 search for a saddle and its ends in our DFT code, with the learned potential PET-MAD choosing the steps, 2 runs (106 atoms): 505 to 1,604 s each on 16 vCPUs (AMD EPYC, Intel Xeon).", "r²SCAN+rVV10 single point on a slab in our DFT code, with a search for lower electronic states, 2 runs (96 to 106 atoms): 116 to 454 s each on 16 vCPUs (AMD EPYC, Intel Xeon).", "optB88-vdW single point on a slab in our DFT code, with a search for lower electronic states, 2 runs (96 to 106 atoms): 47 to 120 s each on 16 vCPUs (AMD EPYC, Intel Xeon).", "RPBE single point on a slab in our DFT code, with a search for lower electronic states, 2 runs (96 to 106 atoms): 44 to 104 s each on 16 vCPUs (Intel Xeon).", "rev-vdW-DF2 force constants of an adsorbate by finite differences in our DFT code, 2 runs (106 atoms): 632 to 799 s each on 16 vCPUs (Intel Xeon)."]}